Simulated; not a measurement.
{"formula": "La5SnTe4", "space_group": "I4/m", "property": "orbital make-up of the electronic states", "method": {"name": "r²SCAN+rVV10, with Löwdin's projections of the states", "program": "our DFT code", "known_error": "In our tests on 61 crystals, our DFT code and VASP agreed within 0.05 eV on a centre and 1 point on a share nine times in ten, but another choice of orbitals often changes a share by 10 to 60% of itself, and typically moves a centre by 0.1 eV, or by 0.3 for an early metal's d and 0.7 for a metal's p."}, "notes": ["Our DFT code projects the states on free atoms' orbitals, made orthogonal by Löwdin's method, and our own script averages over energy, so counts and shares are approximate.", "A shell's centre is the mean energy of the middle 80% of its filled states, over all its element's atoms, and its marks are the means around their 10% and 90% points. Its count includes its share of the bonds, so a formally empty shell has one too.", "Energies are from the Fermi level, and states are counted down to −12 eV, or −17 for La 5d, Sn 5s, Sn 5p, Te 5s and Te 5p. A shell may have gaps between its marks, so its centre is a mean and needn't be a level. Weight in a distant band can pull a mark far out, and the centre too.", "Densities of states are of both spins, and are converged to about 5%, except beside narrow peaks and in dips. Those at the Fermi level are averaged over about 0.1 eV, so beside a steep edge they take in its tail.", "The rest of the states lies in shells that aren't named, such as most elements' outer s, or in no orbital, as between the atoms. Most metals' empty p shells aren't projected on, so their neighbours' counts and shares take in part of that weight.", "The d shell of La is wide enough to take in part of the neighbours' states, so its weight in the filled states and at the Fermi level can be too high.", "The f shell of La is empty in the free atom, so its count is mixed in from other states, and its weight in the filled states and at the Fermi level depends much on the projection.", "These states are calculated without spin–orbit coupling, which would split Sn 5p and Te 5p."], "structure": {"cell": {"a": 10.274, "c": 6.477}, "sites": [["La", "2a", 0, 0, 0], ["La", "8h", 0.2058, 0.4004, 0], ["Sn", "2b", 0, 0, 0.5], ["Te", "8h", 0.0981, 0.6984, 0]], "relaxed_in": "r²SCAN+rVV10", "starting_structure": "a calculated one from the Open Quantum Materials Database"}, "values": {"filled_shells": {"La 5d": {"electrons_per_atom": 2.1, "centre_eV": null, "lower_mark_eV": null, "upper_mark_eV": -0.4}, "La 4f": {"electrons_per_atom": 0.2, "centre_eV": -1.97, "lower_mark_eV": -4.1, "upper_mark_eV": -0.1}, "Sn 5s": {"electrons_per_atom": 1.3, "centre_eV": -7.06, "lower_mark_eV": -7.2, "upper_mark_eV": -6.3}, "Sn 5p": {"electrons_per_atom": 3.0, "centre_eV": -1.57, "lower_mark_eV": -2.5, "upper_mark_eV": -1.1}, "Te 5s": {"electrons_per_atom": 1.6, "centre_eV": -12.15, "lower_mark_eV": -12.4, "upper_mark_eV": -11.9}, "Te 5p": {"electrons_per_atom": 4.4, "centre_eV": -3.9, "lower_mark_eV": -4.7, "upper_mark_eV": -3.2}}, "states_at_the_fermi_level_per_eV_per_atom": 0.54, "mean_states_per_eV_per_atom_in_ranges_from_the_fermi_level": {"−1.5 to 0 eV": 0.36, "−0.3 to 0 eV": 0.44, "0 to 0.3 eV": 0.61, "0 to 1.5 eV": 2.34}, "shares_at_the_fermi_level_percent": {"La 5d": 71, "La 4f": 15, "Te 5p": 5, "Sn 5p": 4, "the rest": 5}, "states_at_the_fermi_level_per_eV_per_atom_of_its_element": {"La 5d": 0.76, "La 4f": 0.16, "Sn 5s": 0.005, "Sn 5p": 0.19, "Te 5s": 0.003, "Te 5p": 0.065}}, "ground_state": {"method": "r²SCAN+rVV10", "program": "our DFT code", "energy_above_hull_meV_per_atom": 0, "magnetic_order": "none"}, "repeats": [{"of": "the analysis of the shells", "report": ["Where the record gives no value, any figure that this repeat has for it isn't a value either.", "Our own script projected VASP's r²SCAN+rVV10 states of our DFT code's structure on free atoms' orbitals, made orthogonal by Löwdin's method, so counts and shares are approximate.", "Filled states per atom, of the shells that this analysis covers, with their centre, and in brackets their mean energies around the 10% and the 90% mark: La 5d, 2.1 electrons at −2.85 eV (−7.72 to −0.37); La 4f, 0.2 electrons at −2.01 eV (−4.16 to −0.13); Sn 5s, 1.3 electrons at −7.06 eV (−7.26 to −6.24); Sn 5p, 3.0 electrons at −1.57 eV (−2.48 to −1.10); Te 5s, 1.6 electrons at −12.14 eV (−12.37 to −11.93); Te 5p, 4.4 electrons at −3.90 eV (−4.71 to −3.21).", "Energies are from the Fermi level, and states are counted down to −12 eV, or −17 for La 5d, Sn 5s, Sn 5p, Te 5s and Te 5p. A shell may have gaps between its marks, and a little weight in a distant band can pull either one far out. The d shell of La is wide enough to take in part of its neighbours' states, so its count can be too high. The f shell of La is empty in the free atom, so what is counted in it is mixed in from other states, and depends much on the projection."]}, {"of": "the analysis of the Fermi level", "report": ["Where the record gives no value, any figure that this repeat has for it isn't a value either.", "Our own script projected VASP's r²SCAN+rVV10 states of our DFT code's structure on free atoms' orbitals, made orthogonal by Löwdin's method, so counts and shares are approximate.", "States at the Fermi level, per eV and per atom of each element: La 5d 0.784, La 4f 0.173, Sn 5s 0.005, Sn 5p 0.205, Te 5s 0.003 and Te 5p 0.070. So the states there are 70% La 5d, 16% La 4f, 4% Sn 5p, 5% Te 5p and 5% in other orbitals. The d shell of La is wide enough to take in part of its neighbours' states, so its share can be too high. The f shell of La is empty in the free atom, so its share depends much on the projection.", "All the states, of both spins, per eV and atom: 0.557 at the Fermi level. Below it they average 0.441 over 0.3 eV and 0.354 over 1.5 eV, and above it 0.611 and 2.342.", "Within 1.5 eV of the Fermi level, and averaged over about 0.1 eV, that density is highest (11.60) at the upper end of that range. It is lowest (0.093) at −1.05 eV."]}], "notes_on_the_results": {"notes": ["Part of La 5d lies far down, among the s bands, which pull its lower mark down to −7.8 eV, and can pull its centre too, which comes out at −2.84 eV, so neither is given as a value.", "Within 1.5 eV of the Fermi level the density of states, per eV and atom and averaged over about 0.1 eV, is highest (11.44) at the upper end of that range. Within 1.5 eV of the Fermi level it is lowest (0.093) at −1.05 eV."]}, "run_times": {"this_property": ["Our DFT code, r²SCAN+rVV10 single point with density of states (10 atoms, 7×7×7 k-mesh, 12×12×12 k-mesh for the density of states): 70 s on 16 vCPUs (AMD EPYC)."]}}